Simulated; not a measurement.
{"formula": "Y2RhCu", "space_group": "P2_1/m", "property": "orbital make-up of the electronic states", "method": {"name": "r²SCAN, with Löwdin's projections of the states", "program": "our DFT code", "known_error": "In our tests on 61 crystals, our DFT code and VASP agreed within 0.05 eV on a centre and 1 point on a share nine times in ten, but another choice of orbitals often changes a share by 10 to 60% of itself, and typically moves a centre by 0.1 eV, or by 0.3 for an early metal's d and 0.7 for a metal's p."}, "notes": ["Our DFT code projects the states on free atoms' orbitals, made orthogonal by Löwdin's method, and our own script averages over energy, so counts and shares are approximate.", "A shell's centre is the mean energy of the middle 80% of its filled states, over all its element's atoms, and its marks are the means around their 10% and 90% points. Its count includes its share of the bonds, so a formally empty shell has one too.", "Energies are from the Fermi level, and states are counted down to −12 eV, or −17 for Y 4d. A shell may have gaps between its marks, so its centre is a mean and needn't be a level. Weight in a distant band can pull a mark far out, and the centre too.", "Densities of states are of both spins, and are converged to about 5%, except beside narrow peaks and in dips. Those at the Fermi level are averaged over about 0.1 eV, so beside a steep edge they take in its tail.", "The rest of the states lies in shells that aren't named, such as most elements' outer s, or in no orbital, as between the atoms. Most metals' empty p shells aren't projected on, so their neighbours' counts and shares take in part of that weight.", "The d shell of Y is wide enough to take in part of the neighbours' states, so its weight in the filled states and at the Fermi level can be too high."], "caution": "The crystal's structure or ground state is in some doubt; see the notes after the results.", "values": {"filled_shells": {"Y 4d": {"electrons_per_atom": 2.0, "centre_eV": -2.11, "lower_mark_eV": -4.0, "upper_mark_eV": -0.2}, "Rh 4d": {"electrons_per_atom": 8.5, "centre_eV": -2.41, "lower_mark_eV": -3.7, "upper_mark_eV": -1.5}, "Cu 3d": {"electrons_per_atom": 9.7, "centre_eV": -3.31, "lower_mark_eV": -3.7, "upper_mark_eV": -2.2}}, "states_at_the_fermi_level_per_eV_per_atom": 0.77, "mean_states_per_eV_per_atom_in_ranges_from_the_fermi_level": {"−1.5 to 0 eV": 0.5, "−0.3 to 0 eV": 0.71, "0 to 0.3 eV": 0.66, "0 to 1.5 eV": 0.86}, "shares_at_the_fermi_level_percent": {"Y 4d": 63, "Rh 4d": 10, "Cu 3d": 2, "the rest": 25}, "states_at_the_fermi_level_per_eV_per_atom_of_its_element": {"Y 4d": 0.96, "Rh 4d": 0.31, "Cu 3d": 0.076}}, "structure": {"cell": {"a": 5.585, "b": 4.275, "c": 7.643, "beta": 110.32}, "sites": [["Y", "2e", 0.2184, 0.25, 0.4347], ["Y", "2e", 0.2256, 0.25, 0.9276], ["Rh", "2e", 0.6529, 0.25, 0.2855], ["Cu", "2e", 0.6505, 0.25, 0.7886]], "relaxed_in": "r²SCAN", "starting_structure": "a calculated one from the Open Quantum Materials Database"}, "ground_state": {"method": "r²SCAN", "program": "our DFT code", "energy_above_hull_meV_per_atom": 0, "magnetic_order": "none"}, "notes_on_the_results": {"notes": ["Within 1.5 eV of the Fermi level the density of states, per eV and atom and averaged over about 0.1 eV, is highest (1.13) at +1.00 eV. Within 1.5 eV of the Fermi level it is lowest (0.21) at −1.05 eV.", "The remaining notes are on the crystal's structure and ground state.", "Learned potentials relaxed some other structures of this formula and put them higher, and DFT didn't calculate them, so one may still be lower."]}, "run_times": {"this_property": ["Our DFT code, r²SCAN single point with density of states (8 atoms, 280 k-points, 1,755-point k-mesh for the density of states): 35 s on 16 vCPUs (AMD EPYC)."]}}